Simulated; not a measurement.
{"formula": "Ti5GaSn3", "space_group": "P6_3/mcm", "property": "relaxed structure and formation energy", "method": {"name": "r²SCAN", "program": "dft", "known_error": "On alloys and other crystals with few anions or none in our tests, it missed measured formation enthalpies by 0.05 eV per atom and volumes by 1.5% on average. Its competing phases and elements may have used any of our builds. Put on one zero, their energies agreed within 0.13 meV per atom in nine of ten, but about one magnetic run in fifty ended in another state."}, "notes": ["A learned potential took the relaxation's first steps, and DFT finished it. No distortion of lower symmetry was looked for, except any that an order of spins or orbitals brings, so the crystal may be unstable against one.", "The values with spin–orbit coupling rest on a further run, with no atom moved and the spins started along c. All the others leave it out.", "The hull is built from a list of measured and predicted phases of these elements, in the same method. Most of those were relaxed by a learned potential and then loosely by DFT, which in a few left the potential's cell as it was.", "In our tests the cohesive energies of 22 transition metals missed by 0.4 eV per atom on average, and a compound carries its elements' errors in proportion.", "The states at the Fermi level are averaged over about 0.1 eV.", "A label such as Ti1 counts that element's sites, in the structure's order.", "The formation energy is relative to ω-Ti (lower in r²SCAN than its usual form), α-Ga and grey Sn.", "Our list of phases has no other structure of this formula, so none was compared.", "r²SCAN puts grey tin, the reference for Sn, about 0.1 eV per atom too far below white tin, the metal (against the real difference in Mehl et al., arXiv:2010.07168). So a metal's formation energy can be about 0.1 eV too high for each Sn atom, as our fit to measured intermetallics also finds, with a wide scatter. That changes its energy above the hull only where elemental Sn is a competing phase."], "caution": "Some of these results are doubtful; see the notes after them.", "values": {"formation_energy_eV_per_atom": -0.492, "energy_above_hull_meV_per_atom": 0, "cohesive_energy_eV_per_atom": 4.5, "band_gap_eV": 0.0, "states_at_fermi_level_per_eV_per_atom": 0.68, "unenhanced_sommerfeld_coefficient_mJ_per_K2_per_mol_of_atoms": 1.6, "density_g_per_cm3": 6.8, "volume_Å3_per_atom": 18.05, "magnetic_order": "antiferromagnetic", "kind_of_order_is_decided_in_this_method": true, "net_moment_μB_per_formula_unit": 0.0, "formation_energy_with_spin_orbit_eV_per_atom": -0.493, "band_gap_with_spin_orbit_eV": 0.0, "states_at_fermi_level_with_spin_orbit_per_eV_per_atom": 0.68, "dimensions_of_bonding": 3, "is_polar": false, "nearest_neighbours_Å": {"Ti–Ga": 2.6, "Ti–Ti": 2.78, "Ti–Sn": 2.83}, "neighbours": {"Ti1": "8 Ti (2 at 2.78 and 6 at 3.35 Å) and 6 Sn at 2.90 Å", "Ti2": "2 Ga at 2.60 Å, 5 Sn (3 at 2.83 and 2 at 2.95 Å) and 4 Ti at 3.35 Å", "Ga": "6 Ti at 2.60 Å and 2 Ga at 2.78 Å", "Sn": "9 Ti (3 at 2.83, 4 at 2.90 and 2 at 2.95 Å) and 2 Sn at 3.33 Å"}, "shortest_distances_of_other_pairs_Å": {"Ga–Sn": 3.48}, "lowest_mixture_of_other_formulas": [{"formula": "Ti6Sn5", "space_group": "P6_3/mmc", "share_of_atoms": 0.611, "formation_energy_eV_per_atom": -0.397, "structure_is_from": "the Materials Project"}, {"formula": "Ti5GaSn2", "space_group": "I4/mcm", "share_of_atoms": 0.222, "formation_energy_eV_per_atom": -0.458, "structure_is_by_analogy": true}, {"formula": "TiGa", "space_group": "P4/mmm", "share_of_atoms": 0.167, "formation_energy_eV_per_atom": -0.527, "structure_is_from": "the Materials Project"}], "energy_above_that_mixture_meV_per_atom": -60}, "structure": {"cell": {"a": 8.217, "c": 5.557}, "sites": [["Ti", "4d", "1/3", "2/3", 0], ["Ti", "6g", 0.2668, 0, 0.25], ["Ga", "2b", 0, 0, 0], ["Sn", "6g", 0.6116, 0, 0.25]], "relaxed_in": "r²SCAN", "before_relaxation": {"source": "a calculated one from the Alexandria database", "space_group": "P6_3/mcm", "cell": {"a": 8.25, "c": 5.577}, "sites": [["Ti", "4d", "1/3", "2/3", 0], ["Ti", "6g", 0.2676, 0, 0.25], ["Ga", "2b", 0, 0, 0], ["Sn", "6g", 0.6122, 0, 0.25]]}}, "notes_on_the_results": {"notes": ["The relaxed crystal is itself among the listed phases, one built by analogy with a form of Hf₅GaSn₃.", "DFT often gives a metal weak moments that the real one lacks, so this one's may not be real."]}, "run_times": {"relaxation_and_ground_state": ["The learned potential PET-MAD, first guess at the structure, which DFT may not use (18 atoms): 11 s on 4 vCPUs (AMD EPYC).", "r²SCAN single point, 3 runs (18 atoms): from 15 s (175 k-points, light settings) to 25 s (360 k-points) on 4 vCPUs (AMD EPYC), summing to 60 s.", "r²SCAN single point, 21 runs (spin-polarised): from 10 s (18 atoms, 175 k-points, light settings) to 2.7 min (36 atoms, 144 k-points, light settings) on 16 vCPUs, summing to 17 min.", "r²SCAN relaxation, 8 runs: from 9 s (18 atoms, 175 k-points, 5 steps) to 1.8 min (36 atoms, 100 k-points, spin-polarised, 3 steps) on 16 vCPUs (AMD EPYC), summing to 7.1 min.", "r²SCAN single point (18 atoms, 175 k-points, spin-polarised, light settings): 47 s on 16 vCPUs (AMD EPYC).", "r²SCAN single point with band energies (36 atoms, 180 k-points, bands at 48 k-points, spin-polarised): 2.1 min on 16 vCPUs (AMD EPYC).", "r²SCAN single point with density of states (36 atoms, 48 k-points, 384-point k-mesh for the density of states, spin-polarised): 78 s on 16 vCPUs (AMD EPYC).", "r²SCAN+SOC single point with density of states (36 atoms, 48 k-points, 384-point k-mesh for the density of states): 2.6 min on 16 vCPUs (AMD EPYC).", "Together these used 8.3 vCPU-hours."]}}